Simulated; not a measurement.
{"formula": "LiAgBa2Br6", "space_group": "P2_1/c", "property": "effective masses", "method": {"name": "r²SCAN+rVV10 without spin–orbit coupling or phonons, as the bare bands' conductivity masses, averaged over each edge's carriers at 300 K", "program": "The DFT code and BoltzTraP2 26.3.1", "known_error": "We have no test on bands as narrow as its holes', whose masses depend strongly on the functional, and whose real carriers often hop as small polarons, while in our tests the electrons' masses of 12 semiconductors were 8% off HSE06's."}, "notes": ["A carrier's mass is the harmonic mean over directions.", "The distance to the next band is the least at one k-point, among the states within 0.1 eV of the edge.", "The remaining notes are on the crystal's structure and ground state.", "r²SCAN+rVV10 puts Cu's and Ag's filled d levels too high, so such a compound's gap is typically 1 to 2 eV too narrow, and can close."], "structure": {"cell": {"a": 6.992, "b": 8.223, "c": 12.356, "beta": 123.69}, "sites": [["Li", "2a", 0, 0, 0], ["Ag", "2d", 0.5, 0, 0.5], ["Ba", "4e", 0.2953, 0.1091, 0.7491], ["Br", "4e", 0.1375, 0.0201, 0.244], ["Br", "4e", 0.214, 0.6884, 0.0527], ["Br", "4e", 0.3767, 0.1747, 0.0503]], "relaxed_in": "r²SCAN+rVV10", "starting_structure": "a calculated one from the Alexandria database"}, "values": {"electron_mass_mₑ": 0.43, "electron_masses_by_direction_mₑ": {"along b": 0.41, "at 11° from the normal to the bc plane": 0.42, "at 11° from c": 0.48}, "electron_density_of_states_mass_mₑ": 0.42, "effective_density_of_conduction_states_at_300_K_per_cm3": 6.8e+18, "conduction_bottom_at": "Γ", "distance_to_the_next_conduction_band_eV": 0.73, "hole_mass_mₑ": 3.6, "hole_masses_by_direction_mₑ": {"at 4° from the normal to the ab plane": 1.7, "along b": 6.9, "at 4° from a": 8.9}, "hole_density_of_states_mass_mₑ": 4.9, "effective_density_of_valence_states_at_300_K_per_cm3": 2.7e+20, "valence_top_at": "Γ", "distance_to_the_next_valence_band_eV": 0.0}, "ground_state": {"method": "r²SCAN+rVV10", "program": "dft", "energy_above_hull_meV_per_atom": 11, "magnetic_order": "none"}, "run_times": {"this_property": ["r²SCAN+rVV10 single point with band energies, 6 runs (20 atoms, 24 k-points): from 14 s (bands at 46 k-points) to 72 s (bands at 320 k-points) on 16 vCPUs (Intel Xeon), summing to 3.8 min.", "BoltzTraP2, band interpolation and Boltzmann transport (20 atoms, 6 bands, 527 irreducible k-points): 11 s on 4 vCPUs (AMD EPYC).", "Together these used 61 vCPU-minutes."]}}